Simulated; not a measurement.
{"material": "NiAl(110) on RuO₂(110) (rutile structure)", "family": "metal films on ceramics with which they would react", "design": {"metal": "NiAl(110)", "substrate": "RuO2(110)"}, "interface": "NiAl(110) on RuO₂(110) (rutile structure)", "metal_structure": "caesium chloride", "model": "A clean film on a clean face, at 0 K. It is strained to a common cell with at least six of its atoms to a layer, and never to a smaller one or a multiple of that, even where the two lattices match, so it usually meets the face at many different sites. The work of adhesion is the work to part them, or twice the metal's surface energy if that is less. The contact angle follows from it by the Young–Dupré equation.", "method": "r²SCAN+rVV10 with PAW at 450 eV, in the DFT code. The learned potential PET-MAD searched for the face's reconstruction and the film's placing, and DFT relaxed the lowest that it found, with the ceramic's lower half held and the film's outer layers rigid. There is no dipole correction. Each material's crystal and surface energy, and an insulator's band edges, were calculated once beforehand, and aren't among this design's timed runs.", "check_against_measurements": {"summary": "This method failed its check. On 45 pairs that would react, changes in the work of adhesion were 1.3 J/m² from those of liquid drops, mostly read at second hand, where 0.45 was allowed and predicting none gives 0.94. Under half of the large changes had the right sign. The drops' works were divided by 0.78, for temperature. A real drop lies on the products of its reaction, while this film lies on the unreacted crystal. The angle was not scored, and the height and any barrier are unchecked.", "properties": {}}, "warnings": ["The film is perfectly ordered, and none of its elements is let gather at a face. Its contact angle is only formal."], "caution": "Some of these results are doubtful; see the notes after them.", "work_of_adhesion_J_per_m2": 2.65, "work_to_part_J_per_m2": 2.65, "work_to_part_before_sides_relax_J_per_m2": 4.36, "work_to_part_by_PET_MAD_J_per_m2": 2.11, "given_back_as_sides_relax_J_per_m2": {"film": 0.37, "ceramic": 1.34}, "contact_angle_degrees": 71, "metal_surface_energy_J_per_m2": 2.0, "ceramic_surface_energy_mean_of_both_faces_J_per_m2": 1.71, "first_layer_above_highest_ceramic_atom_angstrom": 1.1, "first_layer_to_nearest_ceramic_atom": {"Al–O": {"least_angstrom": 1.79, "mean_angstrom": 2.08, "film_atoms": 5, "film_atoms_near_the_least": 4, "near_means_within_angstrom": 0.35}, "Al–Ru": {"least_angstrom": 2.59, "mean_angstrom": 2.75, "film_atoms": 5, "film_atoms_near_the_least": 4, "near_means_within_angstrom": 0.35}, "Ni–O": {"least_angstrom": 1.87, "mean_angstrom": 2.21, "film_atoms": 5, "film_atoms_near_the_least": 4, "near_means_within_angstrom": 0.35}, "Ni–Ru": {"least_angstrom": 2.75, "mean_angstrom": 2.98, "film_atoms": 5, "film_atoms_near_the_least": 4, "near_means_within_angstrom": 0.35}}, "in_the_top_angstrom_of_a_cell_of_the_bare_face": "1 O", "area_angstrom2": 58.8, "film_principal_strains": [0.0458, -0.0257], "angle_as_laid_between_film_shortest_in_plane_bond_and_face_shortest_repeat_degrees": 30.2, "k_mesh": [4, 3, 1], "crystals": ["RuO₂ is indexed in P42/mnm, with a = 4.467 Å, c = 3.104 Å, as DFT relaxed it. It started from the Crystallography Open Database's entry 9007541, which PET-MAD relaxed first.", "NiAl is indexed in Pm-3m, with a = 2.857 Å, as DFT relaxed it. It started from the Crystallography Open Database's entry 9008802, which PET-MAD relaxed first."], "structure_relaxed_by_PET_MAD": {"cell_angstrom": [[-6.317, 3.104, 0.0], [-6.317, -6.208, 0.0], [0.0, 0.0, 27.203]], "elements": ["O", "O", "O", "Ru", "Ru", "Ru", "Ru", "Ru", "Ru", "O", "O", "O", "O", "O", "O", "O", "O", "O", "O", "O", "O", "Ru", "Ru", "Ru", "Ru", "Ru", "Ru", "O", "O", "O", "O", "O", "O", "O", "O", "O", "O", "O", "O", "Ru", "Ru", "Ru", "Ru", "Ru", "Ru", "O", "O", "O", "O", "O", "O", "O", "O", "O", "Al", "Al", "Al", "Al", "Al", "Ni", "Ni", "Ni", "Ni", "Ni", "Al", "Al", "Al", "Al", "Al", "Ni", "Ni", "Ni", "Ni", "Ni", "Al", "Al", "Al", "Al", "Al", "Ni", "Ni", "Ni", "Ni", "Ni", "Al", "Al", "Al", "Al", "Al", "Ni", "Ni", "Ni", "Ni", "Ni"], "positions_angstrom": [[-9.477, -3.105, 5.5], [-3.16, -0.001, 5.5], [-9.477, -0.001, 5.5], [-6.318, -3.105, 6.749], [-6.318, 3.102, 6.749], [-6.318, -0.002, 6.749], [-9.477, -1.553, 6.582], [-3.16, 1.551, 6.582], [-3.16, -1.553, 6.582], [-5.114, -4.657, 6.62], [-5.114, 1.55, 6.62], [-5.114, -1.553, 6.62], [-7.522, -1.554, 6.62], [-7.522, -4.658, 6.62], [-7.522, 1.55, 6.62], [-9.477, -3.104, 7.896], [-3.159, -0.001, 7.896], [-3.159, -3.104, 7.896], [-6.317, -3.104, 8.608], [-6.317, 3.104, 8.608], [-6.317, -0.0, 8.608], [-9.476, -3.104, 9.824], [-3.159, -0.0, 9.824], [-3.159, -3.104, 9.824], [-6.317, -1.552, 9.824], [-6.317, -4.656, 9.824], [-6.317, 1.552, 9.824], [-8.246, -1.552, 9.824], [-8.246, -4.656, 9.824], [-1.929, -1.552, 9.824], [-10.705, -1.552, 9.824], [-4.388, 1.552, 9.824], [-4.388, -1.552, 9.824], [-6.324, -3.077, 11.098], [-0.013, -0.01, 11.049], [-6.299, -0.012, 11.081], [-9.513, -3.094, 11.753], [-3.135, -0.022, 11.774], [-3.16, -3.1, 11.751], [-6.403, -3.134, 13.11], [0.007, -0.005, 13.016], [-6.354, -0.028, 13.104], [-9.582, -1.54, 12.923], [-3.183, 1.548, 12.934], [-3.072, -1.562, 12.955], [-5.16, -4.645, 12.941], [-5.102, 1.531, 13.023], [-5.039, -1.573, 13.33], [-7.658, -1.568, 13.332], [-7.581, -4.663, 12.962], [-7.501, 1.531, 12.979], [-9.804, -3.014, 14.491], [-2.828, 0.023, 14.321], [-9.749, -0.034, 14.474], [-13.953, -3.18, 15.438], [-17.554, -5.195, 15.145], [-21.321, -6.86, 15.698], [-18.861, -2.585, 15.648], [-16.43, -7.662, 15.611], [-11.555, -3.49, 15.653], [-14.949, -5.455, 15.862], [-18.945, -7.248, 15.676], [-16.521, -3.043, 15.878], [-19.902, -4.747, 15.341], [-18.296, -8.497, 17.666], [-15.729, -4.191, 17.719], [-19.503, -5.996, 17.615], [-17.04, -1.639, 17.664], [-14.414, -6.715, 17.667], [-13.272, -4.441, 17.574], [-17.004, -6.364, 17.616], [-14.492, -1.963, 17.614], [-18.21, -3.909, 17.598], [-22.073, -5.694, 17.688], [-13.832, -3.227, 19.683], [-17.622, -5.09, 19.683], [-21.412, -6.952, 19.683], [-18.885, -2.606, 19.683], [-16.358, -7.573, 19.683], [-11.305, -3.538, 19.683], [-15.095, -5.4, 19.683], [-18.885, -7.262, 19.683], [-16.358, -2.917, 19.683], [-20.149, -4.779, 19.683], [-18.254, -8.504, 21.703], [-15.727, -4.158, 21.703], [-19.517, -6.021, 21.703], [-16.99, -1.675, 21.703], [-14.463, -6.641, 21.703], [-13.2, -4.469, 21.703], [-16.99, -6.331, 21.703], [-14.463, -1.986, 21.703], [-18.254, -3.848, 21.703], [-22.044, -5.71, 21.703]]}, "structure_relaxed_by_DFT": {"cell_angstrom": [[-6.317, 3.104, 0.0], [-6.317, -6.208, 0.0], [0.0, 0.0, 27.203]], "elements": ["O", "O", "O", "Ru", "Ru", "Ru", "Ru", "Ru", "Ru", "O", "O", "O", "O", "O", "O", "O", "O", "O", "O", "O", "O", "Ru", "Ru", "Ru", "Ru", "Ru", "Ru", "O", "O", "O", "O", "O", "O", "O", "O", "O", "O", "O", "O", "Ru", "Ru", "Ru", "Ru", "Ru", "Ru", "O", "O", "O", "O", "O", "O", "O", "O", "O", "Al", "Al", "Al", "Al", "Al", "Ni", "Ni", "Ni", "Ni", "Ni", "Al", "Al", "Al", "Al", "Al", "Ni", "Ni", "Ni", "Ni", "Ni", "Al", "Al", "Al", "Al", "Al", "Ni", "Ni", "Ni", "Ni", "Ni", "Al", "Al", "Al", "Al", "Al", "Ni", "Ni", "Ni", "Ni", "Ni"], "positions_angstrom": [[-9.477, -3.105, 5.5], [-3.16, -0.001, 5.5], [-9.477, -0.001, 5.5], [-6.318, -3.105, 6.749], [-6.318, 3.102, 6.749], [-6.318, -0.002, 6.749], [-9.477, -1.553, 6.582], [-3.16, 1.551, 6.582], [-3.16, -1.553, 6.582], [-5.114, -4.657, 6.62], [-5.114, 1.55, 6.62], [-5.114, -1.553, 6.62], [-7.522, -1.554, 6.62], [-7.522, -4.658, 6.62], [-7.522, 1.55, 6.62], [-9.477, -3.104, 7.896], [-3.159, -0.001, 7.896], [-3.159, -3.104, 7.896], [-6.317, -3.104, 8.608], [-6.317, 3.104, 8.608], [-6.317, -0.0, 8.608], [-9.476, -3.104, 9.824], [-3.159, 0.0, 9.824], [-3.159, -3.104, 9.824], [-6.317, -1.552, 9.824], [-6.317, -4.656, 9.824], [-6.317, 1.552, 9.824], [-8.246, -1.552, 9.824], [-8.246, -4.656, 9.824], [-1.929, -1.552, 9.824], [-10.705, -1.552, 9.824], [-4.388, 1.552, 9.824], [-4.388, -1.552, 9.824], [-6.324, -3.088, 11.076], [-0.007, -0.012, 11.031], [-6.307, 0.001, 11.064], [-9.514, -3.103, 11.722], [-3.145, -0.016, 11.744], [-3.174, -3.105, 11.725], [-6.41, -3.16, 13.069], [-0.006, -0.015, 13.033], [-6.381, -0.038, 13.078], [-9.579, -1.546, 12.878], [-3.196, 1.551, 12.903], [-3.096, -1.562, 12.91], [-5.155, -4.667, 12.91], [-5.103, 1.52, 13.02], [-5.068, -1.575, 13.271], [-7.648, -1.587, 13.327], [-7.602, -4.672, 12.94], [-7.531, 1.532, 12.963], [-9.769, -3.025, 14.434], [-2.849, 0.009, 14.254], [-9.78, -0.026, 14.44], [-13.953, -3.183, 15.363], [-17.588, -5.18, 15.09], [-21.3, -6.843, 15.653], [-18.851, -2.559, 15.594], [-16.442, -7.668, 15.551], [-11.539, -3.478, 15.594], [-14.931, -5.454, 15.785], [-18.932, -7.238, 15.642], [-16.531, -3.057, 15.803], [-19.938, -4.721, 15.369], [-18.309, -8.506, 17.598], [-15.735, -4.194, 17.639], [-19.52, -5.997, 17.558], [-17.045, -1.65, 17.593], [-14.424, -6.711, 17.598], [-13.284, -4.442, 17.514], [-17.03, -6.367, 17.545], [-14.502, -1.971, 17.546], [-18.217, -3.924, 17.515], [-22.092, -5.694, 17.619], [-13.838, -3.228, 19.602], [-17.628, -5.09, 19.602], [-21.419, -6.952, 19.602], [-18.892, -2.607, 19.602], [-16.365, -7.573, 19.602], [-11.311, -3.538, 19.602], [-15.102, -5.4, 19.602], [-18.892, -7.262, 19.602], [-16.365, -2.917, 19.602], [-20.155, -4.779, 19.602], [-18.26, -8.504, 21.623], [-15.733, -4.159, 21.623], [-19.524, -6.021, 21.623], [-16.997, -1.676, 21.623], [-14.47, -6.642, 21.623], [-13.206, -4.469, 21.623], [-16.997, -6.331, 21.623], [-14.47, -1.986, 21.623], [-18.26, -3.848, 21.623], [-22.05, -5.711, 21.623]]}, "notes_on_the_results": {"known_limit": "There is no Hubbard U, and no spin unless the metal is a magnet, so the oxide's metal ions at the cut face may be poorly described. ", "warnings": ["The ceramic's top, from which the height is taken, is at its highest O, and 0.28 Å above the bare face's. Of the atoms in its outer 1 Å, 5 of 5 O have risen by 0.11 to 0.30 Å.", "By PET-MAD's energies of known phases, these two would react, by 0.97 eV an atom. This is their contact before any new phase has grown."]}, "run_times": ["search of a film's placings with PET-MAD (94 atoms): 78 s on 16 vCPUs (Intel Xeon).", "r²SCAN+rVV10 relaxation of a slab, 5 runs (40 to 94 atoms): 36 to 344 s each on 16 vCPUs (AMD EPYC, Intel Xeon)."]}